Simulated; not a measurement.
{"formula": "Co2VIn", "space_group": "P4/mmm", "property": "magnetic moments under pressure", "method": {"name": "r²SCAN, from cells of slightly less and more volume with the shape and atoms relaxed, at 0 K", "program": "dft", "known_error": "In our tests of r²SCAN on three strongly magnetic metals, the net moment's fall with pressure was within 12% of the measured one in two of them, but three times too small in YFe₂, and in 29 crystals whose d ln m/d ln V was 1 or more, another meta-GGA found no magnetic order in half, and typically differed by a factor of two in the rest."}, "notes": ["The remaining notes are on the crystal's structure and ground state.", "r²SCAN puts the magnetic metals Cr, Fe and Co too low in energy beside many of their compounds, so one that has been made can seem unstable, most of all where that element is among its competing phases.", "r²SCAN can give a metal moments that are too large, or that the real one lacks, and can choose the wrong order."], "structure": {"cell": {"a": 3, "c": 6.039}, "sites": [["Co", "2g", 0, 0, 0.2134], ["V", "1c", 0.5, 0.5, 0], ["In", "1d", 0.5, 0.5, 0.5]], "relaxed_in": "r²SCAN", "starting_structure": "a guess, made by putting other elements into a known structure and scaling its cell"}, "values": {"log_moment_slope_with_log_volume": 1.47, "hydrostatic_bulk_modulus_GPa": 158}, "ground_state": {"method": "r²SCAN", "program": "dft", "energy_above_hull_meV_per_atom": 24, "magnetic_order": "ferrimagnetic"}, "notes_on_the_results": {"notes": ["With 2% less and more volume (steps of 0.02 in ln V), and the shape and atoms relaxed, in the same magnetic order, the pressure changes by +3.33 and −2.99 GPa, which is a bulk modulus of 158 GPa. Each 1% of volume changes a by 0.30% and c by 0.39%.", "The integral of the spin density's size, which is 0.85 μB per atom, changes by −2.86% when squeezed and by +3.01% when stretched, so d ln m/d ln V is 1.47. The net moment changes by −0.017 and +0.020 μB per formula unit."]}, "run_times": {"this_property": ["r²SCAN relaxation in a fixed cell, 5 runs (8 atoms, 768 k-points, spin-polarised): from 12 s to 25 s (both of those: 2 steps) on 16 vCPUs, summing to 82 s."]}}